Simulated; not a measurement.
{"formula": "BaZn2Ti2O7", "space_group": "Imm2", "property": "effective masses", "method": {"name": "r²SCAN without spin–orbit coupling or phonons, as the bare bands' conductivity masses, averaged over each edge's carriers at 300 K", "program": "The DFT code and BoltzTraP2 26.3.1"}, "notes": ["A carrier's mass is the harmonic mean over directions.", "The distance to the next band is the least at one k-point, among the states within 0.1 eV of the edge.", "Values are capped at 50 mₑ. A heavier mass is only rough, and the interpolation's noise can make it far too light.", "Coordinates of k are in the reciprocal axes of the conventional cell.", "The remaining notes are on the crystal's structure and ground state.", "The gap in r²SCAN is typically 20 to 30% too narrow, by our tests."], "caution": "Some of these results are doubtful; see the notes after them.", "structure": {"cell": {"a": 3.765, "b": 16.279, "c": 4.946}, "sites": [["Ba", "2a", 0, 0, 0], ["Zn", "4d", 0, 0.2658, 0.4761], ["Ti", "4d", 0, 0.3856, 0.9916], ["O", "2b", 0, 0.5, 0.8976], ["O", "4d", 0, 0.1189, 0.4083], ["O", "4d", 0, 0.2683, 0.8793], ["O", "4d", 0, 0.3842, 0.352]], "relaxed_in": "r²SCAN", "starting_structure": "a calculated one from the Alexandria database"}, "values": {"electron_mass_mₑ": 3.8, "electron_masses_by_direction_mₑ": {"along a": 1.4, "along b": 17, "along c": 38}, "electron_density_of_states_mass_mₑ": 8.1, "effective_density_of_conduction_states_at_300_K_per_cm3": 5.7e+20, "conduction_bottom_at": "zone-boundary point k = (0, 1, 0)", "distance_to_the_next_conduction_band_eV": 0.66, "hole_mass_mₑ": 3.9, "hole_masses_by_direction_mₑ": {"along a": 1.6, "along b": 8.4, "along c": "over 50"}, "hole_density_of_states_mass_mₑ": 8.7, "effective_density_of_valence_states_at_300_K_per_cm3": 6.4e+20, "valence_top_at": "near k = (0.46, 0, 0)", "distance_to_the_next_valence_band_eV": 0.5}, "ground_state": {"method": "r²SCAN", "program": "dft", "energy_above_hull_meV_per_atom": 59, "magnetic_order": "none"}, "notes_on_the_results": {"notes": ["Holes, whose edge lies at a point near k = (0.46, 0, 0): 1.57 mₑ along a, 8.37 along b and 81 along c, with a harmonic mean of 3.90. Their density-of-states mass, with all bands and valleys, is 8.66 mₑ. At the edge's own wavevector, the next band lies 0.77 eV lower. Among the states within 0.1 eV of the edge, that vertical distance falls to about 0.50 eV."], "on_the_method": {"known_error": "We have no test on bands as narrow as its electrons' and holes', whose masses depend strongly on the functional, and whose real carriers often hop as small polarons."}}, "run_times": {"this_property": ["r²SCAN single point with band energies, 2 runs (12 atoms, 64 k-points): 9 s (bands at 1 k-point) and 18 s (bands at 73 k-points) on 4 vCPUs (AMD EPYC).", "r²SCAN single point with band energies, 4 runs (12 atoms, 64 k-points): from 9 s (bands at 253 k-points) to 19 s (bands at 320 k-points) on 16 vCPUs (AMD EPYC), summing to 60 s.", "BoltzTraP2, band interpolation and Boltzmann transport (12 atoms, 3 bands, 576 irreducible k-points): 7 s on 4 vCPUs (Intel Xeon).", "Together these used 18 vCPU-minutes."]}}